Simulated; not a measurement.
{"formula": "ZrPdZnAl", "space_group": "F-43m", "property": "plasma frequency and Fermi velocity", "method": {"name": "r²SCAN", "program": "The DFT code and BoltzTraP2 26.3.1", "known_error": "In our tests on 28 metals, its plasma frequencies missed the measured ones by 13% in the median and were mostly too high, most of all in the magnets Fe and FeSn, at 1.7 and 2.6 times the measured."}, "notes": ["BoltzTraP2 interpolated the bands from 120 irreducible k-points. The sums over the Fermi surface are at 300 K, without spin–orbit coupling. The plasma frequency is Drude's, unscreened. All electrons are taken to have one mean free path λ, which isn't calculated. Correlations that make electrons heavier are left out."], "values": {"plasma_frequency_eV": 5.19, "rms_fermi_velocity_1e5_m_per_s": 7.32, "resistivity_times_mean_free_path_1e-16_ohm_m2": 13.4}, "structure": {"cell": {"a": 6.401}, "sites": [["Zr", "4a", 0, 0, 0], ["Pd", "4c", 0.25, 0.25, 0.25], ["Zn", "4d", 0.75, 0.75, 0.75], ["Al", "4b", 0.5, 0.5, 0.5]], "relaxed_in": "r²SCAN", "starting_structure": "a calculated one from the Alexandria database"}, "ground_state": {"method": "r²SCAN", "program": "dft", "energy_above_hull_meV_per_atom": 73, "magnetic_order": "none"}, "notes_on_the_results": {"notes": ["On their own k-mesh, these sums have 0.31 states per eV and atom at the Fermi level."]}, "run_times": {"this_property": ["r²SCAN single point with band energies, 3 runs (4 atoms, 9×9×9 k-mesh): from 8 s (bands at 47 k-points) to 19 s (bands at 320 k-points) on 4 vCPUs (AMD EPYC), summing to 36 s.", "BoltzTraP2, band interpolation and Boltzmann transport, 2 runs (4 atoms): 7 s (1 band, 120 irreducible k-points) and 8 s (2 bands, 47 irreducible k-points) on 4 vCPUs (AMD EPYC).", "Together these used 3.4 vCPU-minutes."]}}